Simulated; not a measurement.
{"formula": "NdFe4P12", "space_group": "Im-3", "property": "electric field gradients and quadrupole couplings", "method": {"name": "r²SCAN", "program": "our DFT code", "known_error": "In our tests on 74 crystals, 83 quadrupole couplings of various elements lay typically 10% from the measured ones, and within 25% four times in five, though small ones can be far off."}, "notes": ["The gradients are for atoms at rest. Vzz is the tensor's principal value of largest size.", "In our tests on five metals of lanthanides with 4f in the core, each relaxed in both codes, our DFT code's and VASP's gradients at atoms other than the lanthanide and Pt differed by up to a quarter, and small ones and their asymmetries by more.", "The remaining notes are on the crystal's structure and ground state.", "Nd is calculated as trivalent, with its 4f electrons held in the core, so their moment and levels are left out. Its PAW file is pslibrary's, regenerated with an added f projector that was set by agreement with VASP.", "r²SCAN puts the magnetic metals Cr, Fe and Co too low in energy beside many of their compounds, so one that has been made can seem unstable, most of all where that element is among its competing phases."], "caution": "Some of these results are doubtful; see the notes after them.", "values": {"sites": {"Nd": {"Vzz_1e21_V_per_m2": 0.0}, "Fe": {"Vzz_1e21_V_per_m2": 2.89, "asymmetry": 0.0, "Vzz_axis": "along ⟨111⟩"}, "P": {"Vzz_1e21_V_per_m2": -5.47, "asymmetry": 0.7}}}, "structure": {"cell": {"a": 7.788}, "sites": [["Nd", "2a", 0, 0, 0], ["Fe", "8c", 0.25, 0.25, 0.25], ["P", "24g", 0, 0.1508, 0.3533]], "relaxed_in": "r²SCAN", "starting_structure": "a measured one from the Crystallography Open Database"}, "ground_state": {"method": "r²SCAN", "program": "our DFT code", "energy_above_hull_meV_per_atom": 15, "magnetic_order_without_4f_moments": "none"}, "notes_on_the_results": {"notes": ["Among the atoms of Fe, Vzz lies along 4 different directions.", "By Löwdin's projections, Fe's d orbitals hold 7.11 electrons, and dxy + dx²−y² − (dxz + dyz)/2 − dz² is −0.04, with z along the axis of Vzz. These counts move charge from anions to cations, so they compare only between sites with like neighbours, and to about 0.03 electron. A positive imbalance makes Vzz more positive, but uneven p orbitals, which aren't counted, often outweigh it.", "At P, a coarser mesh of k-points may change the gradient by up to a quarter, or by 0.04 × 10²¹ V/m² where it is small."]}, "run_times": {"this_property": ["Our DFT code, r²SCAN single point with electric field gradients (17 atoms, 864 k-points): 9 s on 16 vCPUs (AMD EPYC).", "Our DFT code, r²SCAN single point with electric field gradients (17 atoms, 8×8×8 k-mesh): 20 s on 4 vCPUs (AMD EPYC).", "Our DFT code, r²SCAN single point (17 atoms, 8×8×8 k-mesh): 26 s on 4 vCPUs (AMD EPYC).", "Together these used 5.5 vCPU-minutes."]}}